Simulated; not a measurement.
{"formula": "CoPd2Pt2", "space_group": "I4/mmm", "property": "relaxed structure and formation energy", "method": {"name": "r²SCAN", "program": "dft", "known_error": "On magnetic metals in our tests, it missed measured formation enthalpies by 0.08 eV per atom and volumes by 2% on average. Its competing phases and elements may have used any of our builds. Put on one zero, their energies agreed within 0.13 meV per atom in nine of ten, but about one magnetic run in fifty ended in another state."}, "notes": ["A learned potential took the relaxation's first steps, and DFT finished it. No distortion of lower symmetry was looked for, except any that an order of spins or orbitals brings, so the crystal may be unstable against one.", "The values with spin–orbit coupling rest on a further run, with no atom moved and the spins started along c. All the others leave it out.", "The hull is built from a list of measured and predicted phases of these elements, in the same method. Most of those were relaxed by a learned potential and then loosely by DFT, which in a few left the potential's cell as it was.", "In our tests the cohesive energies of 22 transition metals missed by 0.4 eV per atom on average, and a compound carries its elements' errors in proportion.", "The states at the Fermi level are averaged over about 0.1 eV.", "The formation energy is relative to ferromagnetic fcc Co (lower in r²SCAN than its usual form), fcc Pd (ferromagnetic in r²SCAN, unlike the real metal; the moments lower that metal by about 10 meV per Pd atom) and fcc Pt.", "Our list of phases has no other structure of this formula, so none was compared.", "r²SCAN puts the magnetic metals Cr, Fe and Co too low in energy beside many of their compounds, so one that has been made can seem unstable, most of all where that element is among its competing phases. In our tests, the formation energies of CoSb, Co₂P, Zr₂Co, HfCo₂, FeGe, FeSi and Cr₃Si lay about 0.1 to 0.2 eV per atom above measured ones, but those of Pt's alloys with Cr or Fe (CrPt₃, FePt, FePt₃ and Fe₃Pt) lay about as far below.", "r²SCAN can give a metal moments that are too large, or that the real one lacks, and can choose the wrong order."], "values": {"formation_energy_eV_per_atom": -0.108, "energy_above_hull_meV_per_atom": 0, "cohesive_energy_eV_per_atom": 4.97, "band_gap_eV": 0.0, "states_at_fermi_level_per_eV_per_atom": 0.89, "unenhanced_sommerfeld_coefficient_mJ_per_K2_per_mol_of_atoms": 2.1, "density_g_per_cm3": 15.3, "volume_Å3_per_atom": 14.37, "magnetic_order": "ferromagnetic", "kind_of_order_is_decided_in_this_method": true, "net_moment_μB_per_formula_unit": 3.33, "formation_energy_with_spin_orbit_eV_per_atom": -0.1, "band_gap_with_spin_orbit_eV": 0.0, "states_at_fermi_level_with_spin_orbit_per_eV_per_atom": 0.92, "dimensions_of_bonding": 3, "is_polar": false, "nearest_neighbours_Å": {"Co–Pt": 2.62, "Pd–Pd": 2.72}, "neighbours": {"Co": "8 Pt at 2.62 Å and 4 Co at 2.72 Å [cuboctahedron]", "Pd": "8 Pd (4 at 2.72 and 4 at 2.80 Å) and 4 Pt at 2.82 Å [cuboctahedron]", "Pt": "4 Co at 2.62 Å, 4 Pt at 2.72 Å and 4 Pd at 2.82 Å [cuboctahedron]"}, "shortest_distances_of_other_pairs_Å": {"Co–Pd": 3.85}, "lowest_mixture_of_other_formulas": [{"formula": "CoPdPt2", "space_group": "P4/mmm", "share_of_atoms": 0.8, "formation_energy_eV_per_atom": -0.133, "structure_is_by_analogy": true}, {"formula": "Pd", "share_of_atoms": 0.2}], "energy_above_that_mixture_meV_per_atom": -2}, "structure": {"cell": {"a": 2.717, "c": 19.456}, "sites": [["Co", "2a", 0, 0, 0], ["Pd", "4e", 0, 0, 0.1977], ["Pt", "4e", 0, 0, 0.4081]], "relaxed_in": "r²SCAN", "before_relaxation": {"source": "a calculated one from the Alexandria database", "space_group": "I4/mmm", "cell": {"a": 2.74, "c": 19.547}, "sites": [["Co", "2a", 0, 0, 0], ["Pd", "4e", 0, 0, 0.1973], ["Pt", "4e", 0, 0, 0.4086]]}}, "notes_on_the_results": {"notes": ["The relaxed crystal is itself among the listed phases, one from Alexandria."]}, "run_times": {"relaxation_and_ground_state": ["The learned potential PET-OMat, first guess at the structure, which DFT may not use (5 atoms): 10 s on 4 vCPUs (AMD EPYC).", "r²SCAN single point, 17 runs: from 4 s (5 atoms, 144 k-points, spin-polarised) to 3.9 min (20 atoms, 400 k-points, spin-polarised, light settings) on 4 vCPUs, summing to 10 min.", "r²SCAN single point (20 atoms, 400 k-points, spin-polarised, light settings): 5 s on one H100 GPU.", "r²SCAN relaxation, 3 runs (spin-polarised): from 14 s (5 atoms, 512 k-points, 5 steps) to 89 s (10 atoms, 256 k-points, 6 steps) on 4 vCPUs (Intel Xeon), summing to 2.2 min.", "r²SCAN relaxation (10 atoms, 800 k-points, spin-polarised, 4 steps): 21 s on 16 vCPUs (AMD EPYC).", "r²SCAN single point with band energies (5 atoms, 1,600 k-points, bands at 292 k-points, spin-polarised): 33 s on 4 vCPUs (AMD EPYC 9R45).", "r²SCAN single point with density of states (5 atoms, 288 k-points, 2,304-point k-mesh for the density of states, spin-polarised): 23 s on 4 vCPUs (Intel Xeon 6975P-C).", "r²SCAN+SOC single point with density of states (5 atoms, 288 k-points, 2,304-point k-mesh for the density of states): 73 s on 4 vCPUs (Intel Xeon 6975P-C).", "Together these used 65 vCPU-minutes and 5 s of an H100."]}}